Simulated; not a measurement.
{"formula": "LaMg12", "space_group": "I4/mmm", "property": "electric field gradients and quadrupole couplings", "method": {"name": "r²SCAN", "program": "dft", "known_error": "In our tests on 74 crystals, 83 quadrupole couplings of various elements lay typically 10% from the measured ones, and within 25% four times in five, though small ones can be far off."}, "notes": ["The gradients are for atoms at rest. Vzz is the tensor's principal value of largest size. A coupling is the size of eQVzz/h, for the isotope's tabulated quadrupole moment Q (Stone, IAEA, INDC(NDS)-0833, 2021). A site's number counts its element's sites in the structure's order."], "caution": "Some of these results are doubtful; see the notes after them.", "structure": {"cell": {"a": 10.319, "c": 5.909}, "sites": [["La", "2a", 0, 0, 0], ["Mg", "8f", 0.25, 0.25, 0.25], ["Mg", "8i", 0.3525, 0, 0], ["Mg", "8j", 0.2854, 0.5, 0]], "relaxed_in": "r²SCAN", "starting_structure": "a calculated one from the Materials Project"}, "values": {"sites": {"La": {"Vzz_1e21_V_per_m2": 1.28, "asymmetry": 0.0, "Vzz_axis": "along c", "isotope": "139La", "quadrupole_coupling_size_MHz": 6.4, "highest_NQR_line_MHz": 1.37}, "Mg1": {"Vzz_1e21_V_per_m2": 0.53, "asymmetry": 0.42, "isotope": "25Mg", "quadrupole_coupling_size_MHz": 2.57, "highest_NQR_line_MHz": 0.746}, "Mg2": {"Vzz_1e21_V_per_m2": 0.52, "asymmetry": 0.36, "isotope": "25Mg", "quadrupole_coupling_size_MHz": 2.51, "highest_NQR_line_MHz": 0.734}, "Mg3": {"Vzz_1e21_V_per_m2": 0.52, "asymmetry": 0.58, "isotope": "25Mg", "quadrupole_coupling_size_MHz": 2.52, "highest_NQR_line_MHz": 0.715}}}, "ground_state": {"method": "r²SCAN", "program": "dft", "energy_above_hull_meV_per_atom": 0, "magnetic_order": "none"}, "notes_on_the_results": {"notes": ["At La, a coarser mesh of k-points changes the gradient by 6%.", "At Mg1, Mg2 and Mg3, a coarser mesh of k-points may change the gradient by up to a quarter, or by 0.04 × 10²¹ V/m² where it is small."]}, "run_times": {"this_property": ["r²SCAN single point with electric field gradients (13 atoms, 768 k-points): 11 s on 16 vCPUs (AMD EPYC).", "r²SCAN single point with electric field gradients (13 atoms, 320 k-points): 14 s on 4 vCPUs (AMD EPYC).", "Together these used 3.9 vCPU-minutes."]}}